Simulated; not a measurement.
{"step": "TiCpCl3* + AlH3* → TiCpCl2* + AlH3Cl*", "abbreviations": {"Cp": "cyclopentadienyl, C5H5"}, "face": "Al₃Ti(110)", "about": "Part of a network of reactions for the thermal atomic layer deposition of Al3Ti on itself. The slab was cut from the crystal at rev-vdW-DF2's lattice (a = 3.833, c = 8.610 Å), and is 8.1 Å thick, with its lowest 57% of atoms held and Al outermost. In rev-vdW-DF2 it had the lowest surface energy of 23 endings of 9 low-index faces that aren't polar, each in its smallest cell, at chemical potentials midway between those of the film's equilibria with its two neighbouring solids. In rev-vdW-DF2's tests of this slab with Cl, CO and an adatom, a finer k-mesh than the energies' moved an energy of adsorption by up to 0.03 eV (1.9%), a wider cell (where the site was the same) by 0.007 eV (0.5%), and more held layers by 0.07 eV (4.5%), where the percentages are of those energies' mean size.", "method": "Plane-wave PAW DFT in our DFT code. rev-vdW-DF2 made the structures and vibrations, from starts that learned potentials proposed, and r²SCAN+rVV10, optB88-vdW and RPBE are single points on those structures. optB88-vdW is close kin to rev-vdW-DF2, so their agreement shows little, and RPBE has no dispersion, so it binds large fragments too weakly. A star marks what is adsorbed. Each fragment is alone in its cell on a clean face, where a film that grows is crowded and rough. Energies are electronic, with no zero-point energy unless they say so. The slab is Al88Ti24, with its lowest 64 atoms held, in a cell of 1.87 nm² by 27.5 Å, with a dipole correction. Its k-mesh is 2×2 shifted for structures and 2×2 shifted for energies, which are extrapolated from a Gaussian smearing of 0.2 eV. Each energy had a search for lower electronic states. rev-vdW-DF2's also tested for a magnet, and the other methods have spin only where it found one. Wavenumbers are with the slab held still, so by the reduced mass the stretch of a bond to one of its atoms is too low, by up to about half where that atom is much the lighter. Reactants and products are each at their lowest found, and apart, from runs that aren't among those timed here. For a metal complex that any cycle doses, a whole silane, H2, O2, O3 and N2O, that is only among the forms in which it lands from the gas. Atoms count as bonded within 1.22 times the sum of their covalent radii plus 0.1 Å, and hollows of different stacking aren't told apart.", "search": "The learned potential PET-MAD began 36 scans and 80 guesses with the bonds half made, and refined the lowest, which it also tried at 24 other places. Another learned potential climbed from 32 copies of the lowest tops. DFT tried 2 of the lowest paths, and a lower one may exist. Moves between sites and conformers are taken to be faster than the step. One calculator jumped between all these structures, which is the likely cause of any warning on its trajectory's energy.", "known_errors": ["Against 15 barriers of small molecules on Ru, Rh, Ir and NiAl, derived from measurements (three are those of functionals that match molecular beams, one of them RPBE), the mean absolute error was 0.41 eV (46% of the mean size) in rev-vdW-DF2, 0.50 (55%) in r²SCAN+rVV10, 0.35 (39%) in optB88-vdW and 0.16 (18%) in RPBE. On average rev-vdW-DF2 put the 7 from the gas 0.56 eV (77%) too low, the 5 splittings on the surface 0.29 eV (31%) too low and the 3 recombinations 0.28 eV (22%) too high. In rev-vdW-DF2, 29 differences between them of over 0.2 eV (0.87 on average) were 58% off, and 86% had the right sign. So rev-vdW-DF2 missed our pass mark (0.2 eV and 25%, with differences under 50% off and 85% right in sign). RPBE met it. Trends between faces are barely tested. No measured case had a halogen, a precursor or a large ligand, or was on Mo or a silicide.", "In all 26 whole reactions that were checked against tabulated enthalpies (of metal halides, carbonyls and RuO₄), all four methods put the way from the gaseous precursor to the film too far uphill, by a mean 1.6 to 1.9 eV a molecule (47% to 57% of the mean size). Their spread doesn't show this error, and how it's shared among the steps is unknown.", "A random 162 steps were searched again on PET-MAD alone, about three times as hard and from another seed. In rev-vdW-DF2 its top was over 0.1 eV lower (about 14% of a typical barrier) in 24, and that much higher in 11. Only 10 of the lower ones were converged saddles that lead to the products, and those were at most 0.5 eV lower.", "As a test of the program alone, VASP made r²SCAN+rVV10 single points on the same structures for 1099 steps of smaller fragments without spin. Its barriers differed from our DFT code's by a mean 0.004 eV (0.6% of their mean size), and by at most 0.03."], "outcome": "On the lowest proposed path DFT couldn't converge this step's saddle, so the barrier is only an estimate, which may be too high or too low. The top is no stationary point: DFT relaxed it with its reacting coordinates held where PET-MAD's path was highest, and with springs on any other bond within the adsorbate that was about to part. Its distances from the slab were held too, as a first relaxation slid away from that point or was otherwise unsound. ", "reaction_energy_eV": {"rev-vdW-DF2": -1.02, "r²SCAN+rVV10": -1.07, "optB88-vdW": -0.87, "RPBE": -0.53, "range": "0.54 eV, 62% of their mean size (0.20 eV without RPBE)", "signs": "agree"}, "in_rev-vdW-DF2": {"apart": {"TiCpCl3*": "Cl to 1 Al (×2)", "AlH3*": "Al to 2 Al and 1 Ti; H to 1 Al (×2)", "AlH3Cl*": "Al to 2 Al and 1 Ti; H to 1 Al (×2); H to 1 Al and 1 Ti", "TiCpCl2*": "Ti to 4 Al and 1 Ti; Cl to 1 Al (×2)"}, "at_the_top": {"bonds_to_the_slab_Å": {"Cl12–Al(s)": [2.37], "Cl13–Al(s)": [2.47], "Al15–Al(s)": [2.6, 2.76, 2.89], "Al15–Ti(s)": [2.7], "H17–Ti(s)": [1.87], "H18–Al(s)": [1.72]}, "own_bonds_Å": {"Ti1–C2": 2.4, "Ti1–C4": 2.32, "C2–C4": 1.43, "Ti1–C6": 2.27, "C4–C6": 1.42, "Ti1–C8": 2.31, "C6–C8": 1.42, "Ti1–C10": 2.4, "C2–C10": 1.41, "C8–C10": 1.43, "Ti1–Cl12": 2.5, "Ti1–Cl13": 2.48, "Ti1–Cl14": 2.27, "Al15–H16": 1.6, "Al15–H17": 1.8, "Al15–H18": 1.78}, "bader_charge_e": -1.83, "bader_charges_e": {"Ti1": 1.64, "C2": -0.12, "C4": -0.15, "C6": -0.15, "C8": -0.15, "C10": -0.12, "Cl12": -0.79, "Cl13": -0.79, "Cl14": -0.64, "Al15": 1.44}, "work_function_eV": {"clean": 4.31, "with_it": 4.01}, "d_band_centre_of_the_bonded_atoms_when_clean_eV": 1.23, "moment_of_the_cell_μB": 0.9, "largest_move_of_a_slab_atom_Å": 0.25, "wavenumbers_cm-1": "20i 28 34 38 53 65 80 86 99 102 111 170 199 208 212 224 237 277 321 328 371 397 413 494 567 593 594 793 807 812 826 829 882 908 970 1001 1016 1056 1061 1124 1137 1253 1298 1357 1360 1393 1418 1439 1830 3133 3137 3149 3149 3160"}}, "notes": ["TiCpCl3* is taken as it lands from the gas, with no full bond from its Ti to the slab. A form with one may be much lower, and may be the one in which it lands on another face.", "Whatever has over nine atoms other than H is in a wider cell than the rest. Each energy is taken against its own cell's clean slab."], "doubts": ["Some of these results are doubtful; see the notes after them."], "notes_on_the_results": {"doubts": ["TiCpCl3* has a moment in r²SCAN+rVV10 that differs from rev-vdW-DF2's by over 2 μB, so that energy may include the slab's own magnetism.", "TiCpCl2* has a moment in r²SCAN+rVV10 that differs from rev-vdW-DF2's by over 2 μB, so that energy may include the slab's own magnetism.", "The top has a moment in r²SCAN+rVV10 that differs from rev-vdW-DF2's by over 2 μB, so that energy may include the slab's own magnetism."]}, "run_times": ["a search for a fragment's poses with the learned potential PET-MAD (126 atoms): 794 s on 16 vCPUs (AMD EPYC).", "a search for a step's saddles with the learned potential PET-MAD (130 atoms): 4,686 s on 16 vCPUs (Intel Xeon).", "rev-vdW-DF2 search for a saddle and its ends in our DFT code, with the learned potential PET-MAD choosing the steps, 3 runs (130 atoms): 5,391 to 11,761 s each on 16 vCPUs (AMD EPYC, Intel Xeon).", "rev-vdW-DF2 relaxation of a slab in our DFT code (112 atoms): 39 s on 16 vCPUs (AMD EPYC).", "rev-vdW-DF2 single point on a slab in our DFT code, with a search for lower electronic states, 3 runs (112 to 130 atoms): 21 to 229 s each on 16 vCPUs (AMD EPYC).", "r²SCAN+rVV10 single point on a slab in our DFT code, with a search for lower electronic states, 2 runs (112 to 130 atoms): 121 to 2,685 s each on 16 vCPUs (AMD EPYC, Intel Xeon).", "optB88-vdW single point on a slab in our DFT code, with a search for lower electronic states, 2 runs (112 to 130 atoms): 41 to 490 s each on 16 vCPUs (AMD EPYC, Intel Xeon).", "RPBE single point on a slab in our DFT code, with a search for lower electronic states, 2 runs (112 to 130 atoms): 27 to 332 s each on 16 vCPUs (AMD EPYC, Intel Xeon).", "searches for saddles and their ends with a learned potential, and not DFT (130 atoms): 74 s on one shared H100.", "rev-vdW-DF2 relaxation of a held top in our DFT code, with the learned potential PET-MAD choosing the steps, 2 runs (130 atoms): 168 to 186 s each on 16 vCPUs (AMD EPYC).", "rev-vdW-DF2 force constants of an adsorbate by finite differences in our DFT code, 3 runs (130 atoms): 1,764 to 2,657 s each on 16 vCPUs (AMD EPYC, Intel Xeon)."]}